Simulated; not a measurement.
{"formula": "Nb2PtGa3", "space_group": "P6_3/mmc", "property": "surface energy and work function", "of": {"face": "(1 0 -1 1)", "termination": "half a plane of Pt, with 2 Ga at 0.30 Å beneath it as cut"}, "method": {"name": "r²SCAN on a slab", "program": "dft", "known_error": "In our r²SCAN tests, work functions were 0.2 eV too low on average and up to 0.7 (37 faces of 16 crystals), and five elements' mean surface energies within 21% of measurement; compounds' are untested."}, "notes": ["The surface stress is rough: in our test on one face of a metal, it went from 0.8 to 1.9 N/m with the mesh and the thickness.", "The cut leaves half of one plane on each side, and a face that ends in a whole plane can have very different values.", "The slab is bare and stoichiometric. A learned potential (PET-OMat) chose its cut and starting positions, from which r²SCAN relaxed it. A reconstruction may have been missed, and no other thickness was tried.", "The values leave out spin–orbit coupling."], "caution": "Some of these results are doubtful; see the notes after them.", "values": {"surface_energy_J_per_m2": 1.87, "work_function_eV": 4.39, "tensile_surface_stress_averaged_over_directions_N_per_m": 1.9, "outer_atoms_move_out_from_slab_middle_A": {"Pt": -0.41}}, "structure": {"cell": {"a": 5.171, "c": 8.029}, "sites": [["Nb", "4f", "1/3", "2/3", 0.0742], ["Pt", "2a", 0, 0, 0], ["Ga", "6h", 0.8267, 0.6534, 0.25]], "relaxed_in": "r²SCAN", "starting_structure": "a calculated one from the Alexandria database", "slab": {"atoms": 72, "thickness_A": 11.7, "surface_cell": {"a": 9.55, "b": 10.34, "gamma": 105.7}}}, "ground_state": {"method": "r²SCAN", "program": "dft", "energy_above_hull_meV_per_atom": 0, "magnetic_order": "none"}, "notes_on_the_results": {"notes": ["Relaxing moves Ga atoms by up to 1.9 Å, so the values are of a face that has rearranged, and may no longer end as it was cut.", "The cut breaks 29.5 Nb–Ga (2.95 to 2.97 Å), 10.5 Nb–Pt (3.04 Å), 8.4 Ga–Ga (2.48 Å), 6.3 Nb–Nb (3.21 Å) and 6.3 Pt–Ga (2.54 Å) bonds per nm², for the two new faces together.", "Another cut of this face gives 1.91 J/m², as the mean of its two sides."]}, "run_times": {"this_property": ["The learned potential PET-OMat, first guess at the structure, which DFT may not use (12 atoms): 12 s on 4 vCPUs (AMD EPYC).", "The learned potential PET-OMat, screening and relaxations of candidate slabs, 3 runs (at most 112 atoms): from 51 s (1 face) to 5.3 min (12 faces) on 16 vCPUs (AMD EPYC), summing to 7.8 min.", "r²SCAN relaxation in a fixed cell, 5 runs (cell with vacuum): from 35 s (24 atoms, 49 k-points, 6 steps) to 3.8 min (36 atoms, 28 k-points, 7 steps) on 16 vCPUs (Intel Xeon), summing to 11 min.", "r²SCAN single point, 9 runs: from 27 s (12 atoms, 1,122 k-points) to 8.8 min (72 atoms, 36 k-points, cell with vacuum) on 16 vCPUs, summing to 17 min.", "r²SCAN single point (12 atoms, 1,089 k-points): 42 s on 4 vCPUs (Intel Xeon).", "Together these used 9.6 vCPU-hours.", "These runs were for 5 cuts of its faces together."]}}